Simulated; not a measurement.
{"formula": "CrTiV2O6", "space_group": "R3", "property": "orbital make-up of the electronic states", "method": {"name": "r²SCAN+U (U = 1 eV on Cr, 1.4 eV on Ti and 1 eV on V), with Löwdin's projections of the states", "program": "our DFT code", "known_error": "In our tests on eleven compounds of Cr to Ni, VASP's U, which acts on other orbitals than our DFT code's, gave the d states 1 to 9 points more of the valence edge, in one made the lowest empty state another band's, and moved the d states' centre up by up to 0.4 eV and the anion's p down by up to 0.6 in the five where those were compared, while another choice of orbitals often changes a share by 10 to 60% of itself."}, "notes": ["Our DFT code projects the states on free atoms' orbitals, made orthogonal by Löwdin's method, and our own script averages over energy, so counts and shares are approximate.", "A shell's centre is the mean energy of the middle 80% of its filled states, over all its element's atoms, and its marks are the means around their 10% and 90% points. Its count includes its share of the bonds, so a formally empty shell has one too.", "What a shell has below the lowest energy that is counted, as in the 2s bands of N, O and F, is left out, so its count can be short.", "Energies are from the valence-band top, and states are counted down to −12 eV. A shell may have gaps between its marks, so its centre is a mean and needn't be a level. Weight in a distant band can pull a mark far out, and the centre too.", "The U lowers the filled states of the shell that it acts on and raises the empty ones, so these figures depend on its size.", "The shares of the highest filled and the lowest empty state are means over any states that are degenerate with them. Those within 0.3 eV can differ, since a flatter band nearby can outweigh that state.", "The rest of the states lies in shells that aren't named, such as most elements' outer s, or in no orbital, as between the atoms. Most metals' empty p shells aren't projected on, so their neighbours' counts and shares take in part of that weight.", "The remaining notes are on the crystal's structure and ground state.", "In our tests on oxides, the gap in r²SCAN with a U missed measured ones by 0.5 eV on average, and was about as often too wide as too narrow.", "r²SCAN+U can choose the wrong magnetic order, or give one to a crystal that really has none."], "caution": "The crystal's structure or ground state is in some doubt; see the notes after the results.", "values": {"filled_shells": {"Cr 3d": {"electrons_per_atom": 4.1, "centre_eV": -3.66, "lower_mark_eV": -6.8, "upper_mark_eV": -1.8}, "Ti 3d": {"electrons_per_atom": 2.0, "centre_eV": -5.37, "lower_mark_eV": -7.1, "upper_mark_eV": -1.2}, "V 3d": {"electrons_per_atom": 3.2, "centre_eV": -2.11, "lower_mark_eV": -6.4, "upper_mark_eV": -0.1}, "O 2p": {"electrons_per_atom": 5.0, "centre_eV": -5.11, "lower_mark_eV": -7.0, "upper_mark_eV": -3.3}}, "shares_within_0.3_eV_of_the_valence_band_top_percent": {"V 3d": 79, "O 2p": 11, "Ti 3d": 6, "Cr 3d": 3, "the rest": 1}, "shares_within_0.3_eV_of_the_conduction_band_bottom_percent": {"V 3d": 59, "Ti 3d": 20, "O 2p": 12, "Cr 3d": 6, "the rest": 3}, "shares_of_the_highest_filled_state_percent": {"V 3d": 75, "O 2p": 12, "Ti 3d": 10, "Cr 3d": 1, "the rest": 2}, "shares_of_the_lowest_empty_state_percent": {"V 3d": 56, "Ti 3d": 22, "O 2p": 11, "Cr 3d": 8, "the rest": 3}}, "structure": {"cell": {"a": 5.036, "c": 13.861}, "sites": [["Cr", "3a", 0, 0, 0], ["Ti", "3a", 0, 0, 0.4971], ["V", "3a", 0, 0, 0.1991], ["V", "3a", 0, 0, 0.6944], ["O", "9b", 0.0094, 0.6924, 0.5951], ["O", "9b", 0.0195, 0.3731, 0.7651]], "relaxed_in": "r²SCAN+U (U = 1 eV on Cr, 1.4 eV on Ti and 1 eV on V)", "starting_structure": "a calculated one from the Alexandria database"}, "ground_state": {"method": "r²SCAN+U", "program": "our DFT code", "energy_above_hull_meV_per_atom": 14, "magnetic_order": "antiferromagnetic"}, "notes_on_the_results": {"notes": ["The remaining notes are on the crystal's structure and ground state.", "The crystal's relaxation began in space group P1 with 10 atoms in the primitive cell, and ended within 0.03 Å of the higher symmetry of space group R3.", "Another structure of this formula, one from our own calculations in space group R3 too but with its atoms arranged differently, lies 12 meV per atom below the crystal.", "The electrons with a U may settle in several states, and this is the lowest that a search found in this cell."]}, "run_times": {"this_property": ["Our DFT code, r²SCAN+U single point with density of states (20 atoms, 7×7×7 k-mesh, 13×13×13 k-mesh for the density of states, spin-polarised): 1.8 min on 16 vCPUs (AMD EPYC)."]}}